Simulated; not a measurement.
{"formula": "Ce2Ni12P7", "space_group": "P-6", "property": "relaxed structure and formation energy", "method": {"name": "r²SCAN", "program": "dft", "known_error": "On compounds other than oxides and halides in our tests, it missed measured formation enthalpies by 0.06 eV per atom and volumes by 1.6% on average. Its competing phases and elements may have used any of our builds. Put on one zero, their energies agreed within 0.13 meV per atom in nine of ten, but about one magnetic run in fifty ended in another state."}, "notes": ["A learned potential took the relaxation's first steps, and DFT finished it. No distortion of lower symmetry was looked for, except any that an order of spins or orbitals brings, so the crystal may be unstable against one.", "The hull is built from a list of measured and predicted phases of these elements, in the same method. Most of those were relaxed by a learned potential and then loosely by DFT, which in a few left the potential's cell as it was.", "In our tests the cohesive energies of 22 transition metals missed by 0.4 eV per atom on average, and a compound carries its elements' errors in proportion.", "The states at the Fermi level are averaged over about 0.1 eV.", "A label such as Ce1 counts that element's sites, in the structure's order.", "The formation energy is relative to fcc Ce, ferromagnetic fcc Ni and black P (measured enthalpies usually start from red P or else from white P, which lies higher).", "Our list of phases has no other structure of this formula, so none was compared.", "r²SCAN leaves the 4f electron of trivalent Ce at the Fermi level, which can make an insulator a metal. A partly filled 4f shell has several states in r²SCAN, and a calculation can end in one that is up to 0.1 eV per atom above the lowest.", "r²SCAN can give a metal moments that are too large, or that the real one lacks, and can choose the wrong order.", "The moment on Ce is the spin alone, without the orbital moment, which opposes the spin and is usually larger."], "caution": "Some of these results are doubtful; see the notes after them.", "values": {"formation_energy_eV_per_atom": -0.778, "energy_above_hull_meV_per_atom": 24, "cohesive_energy_eV_per_atom": 4.94, "band_gap_eV": 0.0, "states_at_fermi_level_per_eV_per_atom": 0.66, "unenhanced_sommerfeld_coefficient_mJ_per_K2_per_mol_of_atoms": 1.55, "density_g_per_cm3": 7.61, "volume_Å3_per_atom": 12.49, "magnetic_order": "ferromagnetic", "kind_of_order_is_decided_in_this_method": false, "net_moment_μB_per_formula_unit": 1.39, "dimensions_of_bonding": 3, "is_polar": false, "nearest_neighbours_Å": {"Ni–P": 2.13, "Ce–P": 2.91}, "neighbours": {"Ce1": "6 P at 2.93 Å, 12 Ni (6 at 3.02, 3 at 3.08 and 3 at 3.19 Å) and 2 Ce at 3.72 Å [CeP₆ trigonal prism; 3 more P at 3.70 Å]", "Ce2": "6 P at 2.91 Å, 9 Ni (6 at 2.97 and 3 at 3.11 Å) and 2 Ce at 3.72 Å [CeP₆ trigonal prism; 3 more P at 3.68 Å]", "Ni1 and Ni3": "4 P at 2.27 to 2.37 Å, 5 Ni at 2.46 to 2.86 Å and 3 Ce at 2.97 to 3.19 Å [NiP₄ tetrahedron, angles 107 to 117°]", "Ni2": "4 P (1 at 2.13, 1 at 2.19 and 2 at 2.32 Å), 7 Ni at 2.46 to 2.70 Å and 1 Ce at 3.08 Å [NiP₄ tetrahedron, angles 98 to 114°]", "Ni4": "5 P (1 at 2.26, 2 at 2.49 and 2 at 2.57 Å) and 9 Ni at 2.62 to 2.86 Å", "P1": "9 Ni (3 at 2.13 and 6 at 2.49 Å)", "P2": "7 Ni (5 at 2.19 to 2.28 and 2 at 2.57 Å) and 2 Ce at 2.91 Å", "P3": "7 Ni at 2.26 to 2.37 Å and 2 Ce at 2.93 Å"}, "lowest_mixture_of_other_formulas": [{"formula": "CeNi5P3", "space_group": "Cmcm", "share_of_atoms": 0.857, "formation_energy_eV_per_atom": -0.848, "structure_is_by_analogy": true}, {"formula": "Ni2P", "space_group": "Fm-3m", "share_of_atoms": 0.143, "formation_energy_eV_per_atom": -0.524, "structure_is_from": "Alexandria"}], "energy_above_that_mixture_meV_per_atom": 24}, "structure": {"cell": {"a": 9.022, "c": 3.721}, "sites": [["Ce", "1a", 0, 0, 0], ["Ce", "1d", "1/3", "2/3", 0.5], ["Ni", "3j", 0.0995, 0.3929, 0], ["Ni", "3j", 0.3941, 0.2091, 0], ["Ni", "3k", 0.0466, 0.763, 0.5], ["Ni", "3k", 0.5499, 0.1222, 0.5], ["P", "1e", "2/3", "1/3", 0], ["P", "3j", 0.069, 0.6293, 0], ["P", "3k", 0.2681, 0.038, 0.5]], "relaxed_in": "r²SCAN", "before_relaxation": {"source": "a calculated one from the Materials Project", "space_group": "P-6", "cell": {"a": 9.068, "c": 3.726}, "sites": [["Ce", "1a", 0, 0, 0], ["Ce", "1d", "1/3", "2/3", 0.5], ["Ni", "3j", 0.1025, 0.3927, 0], ["Ni", "3j", 0.3931, 0.2081, 0], ["Ni", "3k", 0.0479, 0.7627, 0.5], ["Ni", "3k", 0.5483, 0.1189, 0.5], ["P", "1e", "2/3", "1/3", 0], ["P", "3j", 0.068, 0.6255, 0], ["P", "3k", 0.2662, 0.0381, 0.5]]}}, "notes_on_the_results": {"notes": ["Through its 6 P, each Ce shares faces with 2 Ce, edges with 12 Ni, and corners with 18 Ni. Through their 4 P, Ni1 and Ni3 each share edges with 3 Ce and 5 Ni, and corners with 2 Ce and 14 Ni (Ni–P–Ni 107 to 149°). Through its 4 P, Ni2 shares edges with 1 Ce and 7 Ni, and corners with 4 Ce and 12 Ni (Ni–P–Ni 107 to 149°). Through its 5 P, Ni4 shares edges with 1 Ce and 11 Ni, and corners with 4 Ce and 12 Ni (Ni–P–Ni 109 to 141°).", "The Ni₂P in the mixture lies 33 meV per atom below a measured form, which is in space group P-62m (COD 1537576).", "The relaxed crystal is itself among the listed phases, one from the Materials Project, and the Materials Project or the COD lists a sample in its space group.", "The magnetic order is undecided, since the lowest states are too close to rank with confidence.", "A distortion to a lower symmetry shifts atoms by up to 0.01 Å, which is averaged out in the structure that is given."]}, "run_times": {"relaxation_and_ground_state": ["r²SCAN single point (21 atoms, 54 k-points, spin-polarised): 7.3 min on 4 vCPUs (Intel Xeon Platinum 8124M).", "r²SCAN single point, 8 runs (spin-polarised): from 3.0 min (21 atoms, 300 k-points, light settings) to 27 min (21 atoms, 468 k-points) on 16 vCPUs, summing to 82 min.", "r²SCAN single point, 2 runs (spin-polarised, light settings): 15 min (42 atoms, 216 k-points) and 3.3 h (84 atoms, 144 k-points) on 32 vCPUs.", "r²SCAN relaxation (21 atoms, 160 k-points, spin-polarised, 7 steps): 33 min on 4 vCPUs (Intel Xeon Platinum 8488C).", "r²SCAN single point, 7 runs: from 11 s (21 atoms, 275 k-points, light settings) to 7.0 min (42 atoms, 198 k-points, spin-polarised, light settings) on 16 vCPUs (AMD EPYC), summing to 29 min.", "r²SCAN relaxation (42 atoms, 84 k-points, spin-polarised, 4 steps): 4.2 min on 16 vCPUs (AMD EPYC).", "r²SCAN single point with band energies (21 atoms, 336 k-points, bands at 248 k-points, spin-polarised): 4.2 min on 16 vCPUs (AMD EPYC).", "Together these used 148 vCPU-hours."]}}